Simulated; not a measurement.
{"formula": "V(PO4)F", "space_group": "C2/c", "property": "magnetic ground state among collinear orders", "method": {"name": "r²SCAN+U (U = 1 eV on V)", "program": "dft", "known_error": "On oxides and halides with a U in our tests, it told rightly whether a magnet has a net moment or is an antiferromagnet in 158 of 184, missed measured ordered moments by 0.3 μB on average, and gave an order to 10 of 11 that really have none."}, "notes": ["The moments are spins alone, and a site's is that within a sphere whose radius is about 0.4 of its atom's shortest bond.", "A label such as O1 counts that element's sites, in the structure's order.", "A U can give moments to a compound with one d electron that really has none, as it does the metal SrVO₃, and VO₂, whose ions really pair."], "caution": "Some of these results are doubtful; see the notes after them.", "values": {"magnetic_order": "ferromagnetic", "kind_of_order_is_decided_in_this_method": false, "net_moment_μB_per_formula_unit": 1.0, "magnetisation_T": 0.14, "site_moments_μB": {"V": 0.82, "O1": -0.04}, "list_of_orders": [{"order": "parallel spins", "energy_meV_per_magnetic_atom": 0}, {"order": "spins opposed in none of the V–V pairs at 3.69 Å, half at 5.06 Å and half at 7.26 Å", "energy_meV_per_magnetic_atom": 0.4}, {"order": "spins opposed in none of the V–V pairs at 3.69 Å, all at 5.06 Å and all at 7.26 Å", "energy_meV_per_magnetic_atom": 0.8}, {"order": "spins opposed in half of the V–V pairs at 3.69 Å, 1/4 at 5.06 Å and half at 7.26 Å", "energy_meV_per_magnetic_atom": 1.6}, {"order": "spins opposed in all of the V–V pairs at 3.69 Å, half at 5.06 Å and none at 7.26 Å", "energy_meV_per_magnetic_atom": 2.8}]}, "structure": {"cell": {"a": 7.174, "b": 7.161, "c": 7.151, "beta": 118.05}, "sites": [["V", "4c", 0.25, 0.25, 0], ["P", "4e", 0, 0.1224, 0.25], ["O", "8f", 0.1044, 0.2524, 0.1537], ["O", "8f", 0.1706, 0.0068, 0.426], ["F", "4e", 0, 0.6663, 0.25]], "relaxed_in": "r²SCAN+U (U = 1 eV on V)", "starting_structure": "a calculated one from the Materials Project"}, "ground_state": {"method": "r²SCAN+U", "program": "dft", "energy_above_hull_meV_per_atom": 0}, "notes_on_the_results": {"notes": ["By their coarse meshes of k-points, the list's energies can be several meV off.", "The magnetic order is undecided, since the lowest states are too close to rank with confidence. One of them has opposed spins and no net moment, and the values are for another. The pairs that F bridges at over 140° are V–F–V at 3.69 Å (144°).", "This is the lowest state found from 11 collinear starts. The list's distances and energies, per V, are from rougher runs with fewer k-points, on the structure relaxed from parallel spins. With the full k-points, and relaxed only where that promised a gain, the best other state lies 0.4 meV per V higher. The gap depends on the order: in r²SCAN+U and on the same k-points, another state, with opposed spins and no net moment, has a gap that is 0.11 eV wider. In the rougher runs, an opposed order at +2.9 meV per V has a gap in r²SCAN+U that is 0.22 eV wider than parallel spins'. The list leaves out further states, from +1.7 up.", "The electrons with a U may settle in several states, and this is the lowest that a search found in this cell."]}}